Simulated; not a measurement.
{"formula": "Ba8In8O19", "space_group": "Cm", "property": "band gap", "method": {"name": "HSE06, without phonons or spin–orbit coupling, but for the values that name the coupling", "program": "dft", "known_error": "In our tests on 31 oxides and halides of Zn, Cd, Ga, In, Ge, Sn or Sb, HSE06's gap was nearly always narrower than the measured one, by 0.55 eV on average."}, "notes": ["Whether the gap is direct is left open, since the calculated cell is nearly 2 copies of a smaller one, whose bands it folds together."], "structure": {"cell": {"a": 8.632, "b": 16.593, "c": 8.498, "beta": 91.66}, "sites": [["Ba", "4b", 0, 0.1372, 0], ["Ba", "4b", -0.0008, 0.36, 0.5024], ["Ba", "4b", 0.0183, 0.3614, 0.9884], ["Ba", "4b", 0.0235, 0.1454, 0.4871], ["In", "2a", 0.2398, 0, 0.7801], ["In", "2a", 0.3007, 0, 0.2261], ["In", "2a", 0.7503, 0, 0.3308], ["In", "2a", 0.8013, 0, 0.6852], ["In", "4b", 0.2585, 0.2526, 0.2419], ["In", "4b", 0.2576, 0.2527, 0.7441], ["O", "2a", 0.0053, 0, 0.8278], ["O", "2a", 0.365, 0, 0.9926], ["O", "2a", 0.5077, 0, 0.3554], ["O", "4b", 0.0074, 0.2412, 0.7469], ["O", "4b", 0.008, 0.2595, 0.2471], ["O", "4b", 0.2162, 0.1133, 0.2605], ["O", "4b", 0.2198, 0.3883, 0.7602], ["O", "4b", 0.2604, 0.2583, 0.4926], ["O", "4b", 0.2619, 0.243, 0.9933], ["O", "4b", 0.275, 0.1144, 0.702], ["O", "4b", 0.2832, 0.39, 0.2181]], "relaxed_in": "r²SCAN", "starting_structure": "a calculated one from the Materials Project"}, "values": {"band_gap_eV": 2.51, "gap_type": null, "least_direct_gap_eV": null, "band_gap_with_spin_orbit_eV": 2.51}, "ground_state": {"method": "r²SCAN", "program": "dft", "energy_above_hull_meV_per_atom": 15, "band_gap_eV": 1.86, "magnetic_order": "none"}, "notes_on_the_results": {"notes": ["Spin–orbit coupling doesn't change the gap in r²SCAN on this structure, and so is taken not to change HSE06's."]}, "run_times": {"this_property": ["HSE06 single point with band energies (35 atoms, 3×3×3 k-mesh, bands at 6 k-points): 61 s on 32 vCPUs (AMD EPYC).", "r²SCAN+SOC single point with band energies (35 atoms, 16 k-points, with a search for the band edges over many further k-points): 3.9 min on 16 vCPUs (AMD EPYC).", "Together these used 95 vCPU-minutes.", "Of these, the runs added for a study of the band edges with spin–orbit coupling (methods run: r²SCAN+SOC) used 62 vCPU-minutes.", "A calculation may also rest on runs that weren't added for it."]}}